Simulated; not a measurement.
{"formula": "MnNi2ZnN", "space_group": "P4/mmm", "property": "optical response and colour of a metal", "method": {"name": "r²SCAN", "program": "dft", "known_error": "In our tests on 21 metals, its reflectance near 633 nm missed the measured one by 4 percentage points in the median, but by 19 to 28 in copper, TiN and AuAl₂, and in an earlier test by 38 in VN."}, "notes": ["The spectrum is that of independent particles, without local fields or spin–orbit coupling. The free electrons' damping isn't calculated, but taken as 0.1 eV. The transitions between bands are smeared by 0.1 eV, and their lifetimes, which would smooth peaks and dips, are left out.", "A reflectance is a flat surface's at normal incidence, and the colour is that of its mirror reflection in daylight. They and ε are means over polarisations. The film is free-standing and has that mean ε, and the sunlight is AM1.5G. The sphere is far smaller than the wavelength, and a value for a range is a mean over photon energy. The dip is the lowest clear local minimum from 390 to 750 nm, and its place is only rough.", "These are the figures of the magnetic order that is given, and can change much with that order. The plasma energy and colour can be far off if the moments are false.", "The lowest plasmon is taken as the first energy at which ε₁ rises through zero with an ε₂ under 2, or under 5 if that zero is sharp. The strongest peak of energy loss can lie far higher. Over 8 eV ε₁ often grazes zero, so the plasmon can be many eV wide, and another zero could have counted. Its energy hasn't been tested against measurement.", "The remaining notes are on the crystal's structure and ground state.", "r²SCAN can give a metal moments that are too large, or that the real one lacks, and can choose the wrong order."], "values": {"unscreened_plasma_energy_of_free_electrons_eV": 3.14, "least_unscreened_plasma_energy_over_polarisations_eV": 2.9, "polarisation_of_plasmon_and_onset": "across c", "lowest_plasmon_eV": 14.33, "interband_onset_eV": null, "reflectance_percent": {"450 nm": 40, "550 nm": 42, "633 nm": 45, "650 nm": 46}, "permittivity_at_633_nm": {"ε1": 1.9, "ε2": 14}, "dip_in_reflectance": {"wavelength_nm": 510, "reflectance_percent": 39}, "interband_ε2": {"0.5 eV": 46, "0.75 eV": 27, "1 eV": 19, "1.25 eV": 18, "1.5 eV": 18, "2 eV": 13, "3 eV": 13, "5 eV": 7.7}, "colour_CIELAB": {"L*": 71, "a*": 3, "b*": 3, "C*": 4}, "sunlight_absorbed_by_an_opaque_piece_percent": 50, "daylight_through_a_10_nm_film_percent": 35, "width_of_hyperbolic_range_eV": 0.0, "absorption_of_a_small_sphere_in_water_um2_per_um3": {"400 to 700 nm": 15, "700 to 1350 nm": 7.2}, "mean_interband_ε2_from_800_to_2500_nm": 24}, "structure": {"cell": {"a": 3.798, "c": 3.797}, "sites": [["Mn", "1a", 0, 0, 0], ["Ni", "2e", 0, 0.5, 0.5], ["Zn", "1c", 0.5, 0.5, 0], ["N", "1b", 0, 0, 0.5]], "relaxed_in": "r²SCAN", "starting_structure": "a calculated one from the Alexandria database"}, "ground_state": {"method": "r²SCAN", "program": "dft", "energy_above_hull_meV_per_atom": 82, "magnetic_order": "antiferromagnetic"}, "notes_on_the_results": {"notes": ["The free electrons' plasma energy is 3.14 eV (3.3 across c and 2.9 along c). The plasmon is given for light polarised across c, where the crystal conducts best. That polarisation's ε₁ first rises through zero at 1.36 eV, but with an ε₂ of 16 that is too damped to count as a plasmon. The lowest zero that is sharp, or has little loss, is the plasmon at 14.33 eV. By axis, the lowest plasmons are: none under 8 eV (a zero at 1.36 eV is too damped) across c and 7.71 eV (a zero at 0.94 eV is too damped) along c.", "For light polarised across c, the ε₂ of the transitions between bands is already over 1 at 0.3 eV, the lowest energy that is looked at, so no onset is given. A clear window, in which it stays under 1 just above the plasmon, is looked for only where the plasmon lies under 5 eV.", "At 633 nm, depending on the polarisation, it reflects 44% across c and 49% along c, a contrast of 5 points.", "The absorption of a small sphere of it in water has no strong, clear peak between 0.5 and 5 eV, but rises to 53 μm² per μm³ by 5 eV. The sphere's plasmon needs ε₁ near −3.5 and a small ε₂.", "From 0.95 eV to 1.35 eV, ε₁ is negative for one polarisation and positive for another, and that is the widest of several such stretches. But to count as hyperbolic it has to be larger in size than ε₂ in both, and no such range is 0.05 eV wide. Within that stretch it comes nearest at 1.02 eV, where ε is −3.1 + 20i across c and 2.8 + 19i along c."]}, "run_times": {"this_property": ["r²SCAN single point with independent-particle optics (10 atoms, 784 k-points, 196-point k-mesh for the optics, 136 bands, k·p interpolation between the k-points, spin-polarised): 2.2 min on 4 vCPUs (AMD EPYC)."]}}